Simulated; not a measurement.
{"formula": "HgIn4Te2Se", "space_group": "P2/m", "property": "band gap", "method": {"name": "HSE06, without phonons or spin–orbit coupling, but for the values that name the coupling", "program": "dft", "known_error": "In our tests HSE06 closed several narrow gaps, of up to 0.3 eV, and an optical one of 0.75 eV. A zero can also be false where the real crystal has a lower symmetry."}, "notes": ["The calculation keeps the crystal's symmetry, so it could miss a gap that needs orbitals or charges to order, or atoms to pair."], "structure": {"cell": {"a": 7.195, "b": 4.292, "c": 7.59, "beta": 109.32}, "sites": [["Hg", "1a", 0, 0, 0], ["In", "2m", 0.2293, 0, 0.745], ["In", "2n", 0.2278, 0.5, 0.2477], ["Te", "1e", 0.5, 0.5, 0], ["Te", "1g", 0.5, 0, 0.5], ["Se", "1f", 0, 0.5, 0.5]], "relaxed_in": "r²SCAN+rVV10", "starting_structure": "a calculated one from the Alexandria database"}, "values": {"band_gap_eV": 0.0, "band_gap_with_spin_orbit_eV": 0.0}, "ground_state": {"method": "r²SCAN+rVV10", "program": "dft", "energy_above_hull_meV_per_atom": 48, "band_gap_eV": 0.0, "band_gap_with_spin_orbit_eV": 0.0, "magnetic_order": "none"}, "notes_on_the_results": {"notes": ["When HSE06 is made self-consistent with spin–orbit coupling, there is still no gap."]}, "run_times": {"this_property": ["HSE06 single point with band energies (8 atoms, 80 k-points, bands at 10 k-points): 2.0 min on 16 vCPUs (AMD EPYC 9R45).", "r²SCAN+SOC single point with band energies (8 atoms, 120 k-points, with a search for the band edges over many further k-points): 48 s on 16 vCPUs (AMD EPYC).", "HSE06+SOC single point with band energies (8 atoms, 80 k-points, bands at 4 k-points): 13 min on 32 vCPUs (AMD EPYC).", "r²SCAN single point (8 atoms, 48 k-points): 11 s on 4 vCPUs (AMD EPYC).", "r²SCAN single point (8 atoms, 384 k-points): 15 s on 16 vCPUs (AMD EPYC).", "r²SCAN single point with band energies (8 atoms, 224 k-points, bands at 311 k-points): 15 s on 16 vCPUs (AMD EPYC).", "Together these used 7.6 vCPU-hours."]}}